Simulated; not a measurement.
{"formula": "Rh3PtGe4", "space_group": "Pm", "property": "surface energy and work function", "of": {"face": "(1 0 -1)", "terminations": ["Ge, with Ge at 0.52 Å and 2 Rh at 0.72 Å beneath it as cut", "Ge, with Ge at 0.62 Å and RhPt at 0.76 Å beneath it as cut"]}, "method": {"name": "r²SCAN on a slab", "program": "dft", "known_error": "In our r²SCAN tests, work functions were 0.2 eV too low on average and up to 0.7 (37 faces of 16 crystals), and five elements' mean surface energies within 21% of measurement; compounds' are untested."}, "notes": ["The surface stress is rough: in our test on one face of a metal, it went from 0.8 to 1.9 N/m with the mesh and the thickness.", "The cut breaks 13.7 Rh–Ge (2.48 to 2.61 Å), 6.8 Pt–Ge (2.52 Å), 3.4 Rh–Pt (2.88 Å) and 3.4 Rh–Rh (2.86 Å) bonds per nm², for the two new faces together.", "The slab's two sides differ, so its energy and stress are their means, and any pair of numbers is in the order of the terminations.", "The slab is bare and stoichiometric. A learned potential (PET-OMat) chose its cut and starting positions, from which r²SCAN relaxed it, with its middle held. A reconstruction may have been missed, and no other thickness was tried.", "The values leave out spin–orbit coupling."], "structure": {"cell": {"a": 5.601, "b": 3.467, "c": 6.354, "beta": 90.26}, "sites": [["Rh", "1a", 0, 0, 0], ["Rh", "1a", 0.4993, 0, 0.9065], ["Rh", "1b", 0.5009, 0.5, 0.5023], ["Pt", "1b", 0.0025, 0.5, 0.4065], ["Ge", "1a", 0.3198, 0, 0.2723], ["Ge", "1a", 0.807, 0, 0.6364], ["Ge", "1b", 0.1966, 0.5, 0.7833], ["Ge", "1b", 0.6887, 0.5, 0.1274]], "relaxed_in": "r²SCAN", "starting_structure": "a calculated one from the Open Quantum Materials Database", "slab": {"atoms": 24, "thickness_A": 12.6, "surface_cell": {"a": 3.47, "b": 8.45, "gamma": 90.0}}}, "values": {"mean_surface_energy_J_per_m2": 1.59, "work_function_eV": [4.91, 5.01], "mean_tensile_surface_stress_averaged_over_directions_N_per_m": 2.5, "outer_atoms_move_out_from_slab_middle_A": [{"Ge": -0.06}, {"Ge": -0.09}]}, "ground_state": {"method": "r²SCAN", "program": "dft", "energy_above_hull_meV_per_atom": 0, "magnetic_order": "none"}, "run_times": {"this_property": ["The learned potential PET-OMat, first guess at the structure, which DFT may not use (8 atoms): 10 s on 4 vCPUs (Intel Xeon).", "The learned potential PET-OMat, screening and relaxations of candidate slabs, 3 runs (at most 112 atoms): from 46 s (1 face) to 3.3 min (14 faces) on 16 vCPUs, summing to 5.2 min.", "r²SCAN relaxation in a fixed cell, 4 runs (cell with vacuum): from 23 s (16 atoms, 77 k-points, 4 steps) to 77 s (32 atoms, 35 k-points, 5 steps) on 16 vCPUs (AMD EPYC), summing to 2.6 min.", "r²SCAN single point, 7 runs: from 25 s (8 atoms, 1,760 k-points) to 65 s (32 atoms, 80 k-points, cell with vacuum) on 16 vCPUs, summing to 4.5 min.", "Together these used 3.3 vCPU-hours.", "These runs were for 4 cuts of its faces together."]}}